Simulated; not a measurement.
{"series": "Hf0.75Zr0.25O2 with 2n Ga on cation sites and n anion vacancies, in a cell of 32 formula units, stress-free", "what_changes": "the number n", "about": "These values are gathered from the members' own records, and the series may have further members that aren't given here. A pair of members is compared in the methods that have both. The methods disagree on it if two put it in opposite orders, each by more than any stated margin, and it's otherwise too close to tell if one is within that margin. Signs are counted likewise. A percentage is null where the mean size is within the margin. Agreement between methods doesn't show that they're right.", "quantities": [{"quantity": "the monoclinic (P2₁/c) phase's energy over the polar phase's, in meV per formula unit", "methods_and_checks": ["DFT, from structures that the learned potential PET-MAD proposed. Each semilocal functional has its own relaxations, and any other method is a single point on those of r²SCAN+rVV10. The nearest checks against measurements follow, for r²SCAN+rVV10. The tetragonal phase's energy over the monoclinic's at 0 K, against the heats of that change in hot HfO2 and ZrO2: 28% too high on 2 values (mark 30%); the change is 98% off. This missed our marks. Whether the dopants with which one lab found a high remanent polarisation (Y, La, Sr, Ba, Nd, Sm and Er) favour polar over monoclinic HfO2, at 6.25%, more than those with a low one (Al, Ga, In, Mg, Co and Ni): 42 of 42 pairs go the right way. This met our marks. The order within either group wasn't tested. Which way HfO2's phases move with more Y, Sr, Ba, Mg or Ce, against experiment: 5 of 6 go the right way. This met our marks. The wrong one is Mg's."], "members": [{"member": "n = 0 (Hf24Zr8O64)", "r²SCAN+rVV10": -41.5, "r²SCAN": -58.7, "PBEsol": -58.6, "LDA": -46.8, "HSE06": -67.5}, {"member": "n = 1 (Hf23Zr7Ga2O63)", "r²SCAN+rVV10": -38.8, "r²SCAN": -55.5, "PBEsol": -54.5, "LDA": -42.3, "HSE06": -65.7}, {"member": "n = 2 (Hf21Zr7Ga4O62)", "r²SCAN": -32.3, "PBEsol": -31.8, "LDA": -22.4, "HSE06": -42.5}]}, {"quantity": "the tetragonal (P4₂/nmc) phase's energy over the polar phase's, in meV per formula unit", "methods_and_checks": ["DFT, from structures that the learned potential PET-MAD proposed. Each semilocal functional has its own relaxations, and any other method is a single point on those of r²SCAN+rVV10. The nearest checks against measurements follow, for r²SCAN+rVV10. The tetragonal phase's energy over the monoclinic's at 0 K, against the heats of that change in hot HfO2 and ZrO2: 28% too high on 2 values (mark 30%); the change is 98% off. This missed our marks. Whether the dopants with which one lab found a high remanent polarisation (Y, La, Sr, Ba, Nd, Sm and Er) favour polar over monoclinic HfO2, at 6.25%, more than those with a low one (Al, Ga, In, Mg, Co and Ni): 42 of 42 pairs go the right way. This met our marks. The order within either group wasn't tested. Which way HfO2's phases move with more Y, Sr, Ba, Mg or Ce, against experiment: 5 of 6 go the right way. This met our marks. The wrong one is Mg's."], "members": [{"member": "n = 0 (Hf24Zr8O64)", "r²SCAN+rVV10": 67.5, "r²SCAN": 69.4, "PBEsol": 62.8, "LDA": 53.7, "HSE06": 65.6}, {"member": "n = 1 (Hf23Zr7Ga2O63)", "note": "Its own record lists a doubt. The cell that is listed as tetragonal is so only on average. It has distorted with the cell's own period, and only 69% of the Hf and Zr that could have eight bonds keep them. An undistorted tetragonal phase would lie higher.", "r²SCAN+rVV10": 22.4, "r²SCAN": 13.7, "PBEsol": 11.9, "LDA": 8.8, "HSE06": 20.5}, {"member": "n = 2 (Hf21Zr7Ga4O62)", "note": "Its own record lists a doubt. The cell that is listed as tetragonal is so only on average. It has distorted with the cell's own period, and only 48% of the Hf and Zr that could have eight bonds keep them. An undistorted tetragonal phase would lie higher.", "r²SCAN": -27.4, "PBEsol": -30.7, "LDA": -41.1, "HSE06": -27.2}]}, {"quantity": "the polar phase's gap, in eV", "methods_and_checks": ["DFT, from structures that the learned potential PET-MAD proposed. Each semilocal functional has its own relaxations, and any other method is a single point on those of r²SCAN+rVV10. The gap counts a defect's level. The nearest checks against measurements follow. The HSE06 gap, against a film of Hf0.5Zr0.5O2: 6% too high on 1 value (mark 10%). This met our marks."], "members": [{"member": "n = 0 (Hf24Zr8O64)", "r²SCAN+rVV10": 4.68, "r²SCAN": 4.67, "PBEsol": 4.12, "LDA": 4.14, "HSE06": 5.82}, {"member": "n = 1 (Hf23Zr7Ga2O63)", "r²SCAN+rVV10": 4.07, "r²SCAN": 4.11, "PBEsol": 3.63, "LDA": 3.62, "HSE06": 5.2}, {"member": "n = 2 (Hf21Zr7Ga4O62)", "r²SCAN+rVV10": 4.4, "r²SCAN": 4.44, "PBEsol": 3.85, "LDA": 3.87, "HSE06": 5.54}], "agreement": {"margin": 0.03, "all methods": {"on_each_member's_sign": {"agree": 3, "disagree": 0}, "on_each_pair's_order": {"agree": 3, "disagree": 0}}, "r²SCAN against r²SCAN+rVV10": {"on_each_member's_sign": {"agree": 3, "disagree": 0}, "on_each_pair's_order": {"agree": 3, "disagree": 0}, "mean_difference": 0.0233, "mean_absolute_difference_as_percent_of_the_mean_size": 0.7, "mean_absolute_difference_in_changes_between_members_as_percent_of_their_mean_size": 8.2}, "PBEsol against r²SCAN+rVV10": {"on_each_member's_sign": {"agree": 3, "disagree": 0}, "on_each_pair's_order": {"agree": 3, "disagree": 0}, "mean_difference": -0.517, "mean_absolute_difference_as_percent_of_the_mean_size": 11.8, "mean_absolute_difference_in_changes_between_members_as_percent_of_their_mean_size": 19.7}, "LDA against r²SCAN+rVV10": {"on_each_member's_sign": {"agree": 3, "disagree": 0}, "on_each_pair's_order": {"agree": 3, "disagree": 0}, "mean_difference": -0.507, "mean_absolute_difference_as_percent_of_the_mean_size": 11.6, "mean_absolute_difference_in_changes_between_members_as_percent_of_their_mean_size": 14.8}, "HSE06 against r²SCAN+rVV10": {"on_each_member's_sign": {"agree": 3, "disagree": 0}, "on_each_pair's_order": {"agree": 3, "disagree": 0}, "mean_difference": 1.14, "mean_absolute_difference_as_percent_of_the_mean_size": 25.9, "mean_absolute_difference_in_changes_between_members_as_percent_of_their_mean_size": 1.6}}}, {"quantity": "the barrier to uniform reversal by the tetragonal structure, in meV per formula unit", "methods_and_checks": ["DFT, from structures that the learned potential PET-MAD proposed. Each semilocal functional has its own relaxations, and any other method is a single point on those of r²SCAN+rVV10. A barrier is its top over the starting state, so it leaves out the larger climb from any lower structure on the way. Barriers have no measured values. The nearest checks against measurements follow, for r²SCAN+rVV10. The steepest slope of a uniform reversal's energy against its polarisation, on the route where it's least, against the coercive fields along c of (111) HfO2 films with Ce, Y or Zr: 7.7 times as large on 5 values (mark 50%). This missed our marks. Films switch by nuclei and moving walls."], "members": [{"member": "n = 0 (Hf24Zr8O64)", "r²SCAN+rVV10": 73.4, "r²SCAN": 72.5, "PBEsol": 69.1, "LDA": 67.3, "HSE06": 69.7}, {"member": "n = 1 (Hf23Zr7Ga2O63)", "r²SCAN+rVV10": 51.6, "r²SCAN": 47.8, "PBEsol": 48.5, "LDA": 51.2, "HSE06": 46.6}, {"member": "n = 2 (Hf21Zr7Ga4O62)", "note": "No value, as the reversed state relaxed to a structure nearer to the tetragonal phase."}], "agreement": {"margin": 2.0, "all methods": {"on_each_member's_sign": {"agree": 2, "disagree": 0}, "on_each_pair's_order": {"agree": 1, "disagree": 0}}, "r²SCAN against r²SCAN+rVV10": {"on_each_member's_sign": {"agree": 2, "disagree": 0}, "on_each_pair's_order": {"agree": 1, "disagree": 0}, "mean_difference": -2.35, "mean_absolute_difference_as_percent_of_the_mean_size": 3.8, "mean_absolute_difference_in_changes_between_members_as_percent_of_their_mean_size": 13.3}, "PBEsol against r²SCAN+rVV10": {"on_each_member's_sign": {"agree": 2, "disagree": 0}, "on_each_pair's_order": {"agree": 1, "disagree": 0}, "mean_difference": -3.7, "mean_absolute_difference_as_percent_of_the_mean_size": 5.9, "mean_absolute_difference_in_changes_between_members_as_percent_of_their_mean_size": 5.5}, "LDA against r²SCAN+rVV10": {"on_each_member's_sign": {"agree": 2, "disagree": 0}, "on_each_pair's_order": {"agree": 1, "disagree": 0}, "mean_difference": -3.25, "mean_absolute_difference_as_percent_of_the_mean_size": 5.2, "mean_absolute_difference_in_changes_between_members_as_percent_of_their_mean_size": 26.1}, "HSE06 against r²SCAN+rVV10": {"on_each_member's_sign": {"agree": 2, "disagree": 0}, "on_each_pair's_order": {"agree": 1, "disagree": 0}, "mean_difference": -4.35, "mean_absolute_difference_as_percent_of_the_mean_size": 7.0, "mean_absolute_difference_in_changes_between_members_as_percent_of_their_mean_size": 6.0}}}, {"quantity": "the barrier to uniform reversal across the cation planes, in meV per formula unit", "methods_and_checks": ["DFT, from structures that the learned potential PET-MAD proposed. Each semilocal functional has its own relaxations, and any other method is a single point on those of r²SCAN+rVV10. A barrier is its top over the starting state, so it leaves out the larger climb from any lower structure on the way. Barriers have no measured values. The nearest checks against measurements follow, for r²SCAN+rVV10. The steepest slope of a uniform reversal's energy against its polarisation, on the route where it's least, against the coercive fields along c of (111) HfO2 films with Ce, Y or Zr: 7.7 times as large on 5 values (mark 50%). This missed our marks. Films switch by nuclei and moving walls."], "members": [{"member": "n = 0 (Hf24Zr8O64)", "r²SCAN+rVV10": 157.8, "r²SCAN": 171.6, "PBEsol": 161.3, "LDA": 157.1, "HSE06": 190.7}, {"member": "n = 1 (Hf23Zr7Ga2O63)", "r²SCAN+rVV10": 145.8, "r²SCAN": 159.5, "PBEsol": 146.5, "LDA": 141.7, "HSE06": 176.4}, {"member": "n = 2 (Hf21Zr7Ga4O62)", "note": "Its own record lists a doubt. On the route across the cation planes, in r²SCAN+rVV10, r²SCAN, PBEsol and LDA, an atom ends on another site than its own, as when it fills a vacancy. That hop is part of the route's energies and of the charge that it moves.", "r²SCAN+rVV10": 154.2, "r²SCAN": 164.9, "PBEsol": 148.2, "LDA": 145.6, "HSE06": 177.8}], "agreement": {"margin": 2.0, "all methods": {"on_each_member's_sign": {"agree": 3, "disagree": 0}, "on_each_pair's_order": {"agree": 2, "disagree": 0, "too_close_to_tell": 1}}, "r²SCAN against r²SCAN+rVV10": {"on_each_member's_sign": {"agree": 3, "disagree": 0}, "on_each_pair's_order": {"agree": 3, "disagree": 0}, "mean_difference": 12.7, "mean_absolute_difference_as_percent_of_the_mean_size": 8.3, "mean_absolute_difference_in_changes_between_members_as_percent_of_their_mean_size": 25.8}, "PBEsol against r²SCAN+rVV10": {"on_each_member's_sign": {"agree": 3, "disagree": 0}, "on_each_pair's_order": {"agree": 2, "disagree": 0, "too_close_to_tell": 1}, "mean_difference": -0.6, "mean_absolute_difference_as_percent_of_the_mean_size": 2.2, "mean_absolute_difference_in_changes_between_members_as_percent_of_their_mean_size": 79.2}, "LDA against r²SCAN+rVV10": {"on_each_member's_sign": {"agree": 3, "disagree": 0}, "on_each_pair's_order": {"agree": 3, "disagree": 0}, "mean_difference": -4.47, "mean_absolute_difference_as_percent_of_the_mean_size": 2.9, "mean_absolute_difference_in_changes_between_members_as_percent_of_their_mean_size": 65.8}, "HSE06 against r²SCAN+rVV10": {"on_each_member's_sign": {"agree": 3, "disagree": 0}, "on_each_pair's_order": {"agree": 2, "disagree": 0, "too_close_to_tell": 1}, "mean_difference": 29.0, "mean_absolute_difference_as_percent_of_the_mean_size": 19.0, "mean_absolute_difference_in_changes_between_members_as_percent_of_their_mean_size": 77.5}}}, {"quantity": "the barrier on the lowest free path found, in meV per formula unit", "methods_and_checks": ["DFT, from structures that the learned potential PET-MAD proposed. Each semilocal functional has its own relaxations, and any other method is a single point on those of r²SCAN+rVV10. A barrier is its top over the starting state, so it leaves out the larger climb from any lower structure on the way. On a free path the rows of atoms needn't reverse in step, so its barrier depends on the cell's size. The main method is r²SCAN+rVV10. The other methods have only the saddle that is highest in the main one. Barriers have no measured values. The nearest checks against measurements follow, for r²SCAN+rVV10. The steepest slope of a uniform reversal's energy against its polarisation, on the route where it's least, against the coercive fields along c of (111) HfO2 films with Ce, Y or Zr: 7.7 times as large on 5 values (mark 50%). This missed our marks. Films switch by nuclei and moving walls."], "members": [{"member": "n = 0 (Hf24Zr8O64)", "r²SCAN+rVV10": 58.7, "r²SCAN": 63.3, "PBEsol": 58.1, "LDA": 57.7}, {"member": "n = 1 (Hf23Zr7Ga2O63)", "note": "Its own record lists a doubt. The free path's top lies at 1.75 eV a cell in PET-MAD and 0.98 in r²SCAN+rVV10, where an atom has moved 0.53 Å from the path. So the search is a poor guide here, and it wasn't tested that this saddle still joins the two states.", "r²SCAN": 30.3, "PBEsol": 29.3, "LDA": 25.3, "HSE06": 28.6}, {"member": "n = 2 (Hf21Zr7Ga4O62)", "note": "Not every route had a reversed state to search towards.", "r²SCAN+rVV10": 50.6, "r²SCAN": 49.7, "PBEsol": 48.1, "LDA": 49.4, "HSE06": 50.7}]}, {"quantity": "the polarisation that reverses by the tetragonal structure, in μC/cm²", "methods_and_checks": ["DFT, from structures that the learned potential PET-MAD proposed. Each semilocal functional has its own relaxations, and any other method is a single point on those of r²SCAN+rVV10. The nearest checks against measurements follow, for r²SCAN+rVV10. The polarisation by the tetragonal route, against spontaneous ones inferred from Y-doped HfO2 films: 12% off on 3 values (mark 20%). This met our marks. That polarisation, against √3 times the remanent one of (111) HfO2 films with Ce, Y or Zr: 2.1 times as large on 5 values (mark 20%); the changes are 46% off; 2 of 2 go the right way. This missed our marks. A remanent value counts only the part of a film that is polar and switches."], "members": [{"member": "n = 0 (Hf24Zr8O64)", "r²SCAN+rVV10": 53.8, "r²SCAN": 52.1, "PBEsol": 54.4, "LDA": 56.7}, {"member": "n = 1 (Hf23Zr7Ga2O63)", "r²SCAN+rVV10": 45.6, "r²SCAN": 43.1, "PBEsol": 46.3, "LDA": 48.8}, {"member": "n = 2 (Hf21Zr7Ga4O62)", "note": "No value, as the reversed state relaxed to a structure nearer to the tetragonal phase."}], "agreement": {"margin": 0.3, "all methods": {"on_each_member's_sign": {"agree": 2, "disagree": 0}, "on_each_pair's_order": {"agree": 1, "disagree": 0}}, "r²SCAN against r²SCAN+rVV10": {"on_each_member's_sign": {"agree": 2, "disagree": 0}, "on_each_pair's_order": {"agree": 1, "disagree": 0}, "mean_difference": -2.1, "mean_absolute_difference_as_percent_of_the_mean_size": 4.2, "mean_absolute_difference_in_changes_between_members_as_percent_of_their_mean_size": 9.8}, "PBEsol against r²SCAN+rVV10": {"on_each_member's_sign": {"agree": 2, "disagree": 0}, "on_each_pair's_order": {"agree": 1, "disagree": 0}, "mean_difference": 0.65, "mean_absolute_difference_as_percent_of_the_mean_size": 1.3, "mean_absolute_difference_in_changes_between_members_as_percent_of_their_mean_size": 1.2}, "LDA against r²SCAN+rVV10": {"on_each_member's_sign": {"agree": 2, "disagree": 0}, "on_each_pair's_order": {"agree": 1, "disagree": 0}, "mean_difference": 3.05, "mean_absolute_difference_as_percent_of_the_mean_size": 6.1, "mean_absolute_difference_in_changes_between_members_as_percent_of_their_mean_size": 3.7}}}, {"quantity": "the polarisation that reverses across the cation planes, in μC/cm²", "methods_and_checks": ["DFT, from structures that the learned potential PET-MAD proposed. Each semilocal functional has its own relaxations, and any other method is a single point on those of r²SCAN+rVV10. The nearest checks against measurements follow, for r²SCAN+rVV10. The polarisation by the tetragonal route, against spontaneous ones inferred from Y-doped HfO2 films: 12% off on 3 values (mark 20%). This met our marks. That polarisation, against √3 times the remanent one of (111) HfO2 films with Ce, Y or Zr: 2.1 times as large on 5 values (mark 20%); the changes are 46% off; 2 of 2 go the right way. This missed our marks. A remanent value counts only the part of a film that is polar and switches."], "members": [{"member": "n = 0 (Hf24Zr8O64)", "r²SCAN+rVV10": 67.8, "r²SCAN": 68.9, "PBEsol": 67.3, "LDA": 67.1}, {"member": "n = 1 (Hf23Zr7Ga2O63)", "r²SCAN+rVV10": 71.0, "r²SCAN": 72.4, "PBEsol": 70.4, "LDA": 70.1}, {"member": "n = 2 (Hf21Zr7Ga4O62)", "note": "Its own record lists a doubt. On the route across the cation planes, in r²SCAN+rVV10, r²SCAN, PBEsol and LDA, an atom ends on another site than its own, as when it fills a vacancy. That hop is part of the route's energies and of the charge that it moves.", "r²SCAN+rVV10": 76.4, "r²SCAN": 77.6, "PBEsol": 75.8, "LDA": 75.8}], "agreement": {"margin": 0.3, "all methods": {"on_each_member's_sign": {"agree": 3, "disagree": 0}, "on_each_pair's_order": {"agree": 3, "disagree": 0}}, "r²SCAN against r²SCAN+rVV10": {"on_each_member's_sign": {"agree": 3, "disagree": 0}, "on_each_pair's_order": {"agree": 3, "disagree": 0}, "mean_difference": 1.23, "mean_absolute_difference_as_percent_of_the_mean_size": 1.7, "mean_absolute_difference_in_changes_between_members_as_percent_of_their_mean_size": 3.5}, "PBEsol against r²SCAN+rVV10": {"on_each_member's_sign": {"agree": 3, "disagree": 0}, "on_each_pair's_order": {"agree": 3, "disagree": 0}, "mean_difference": -0.567, "mean_absolute_difference_as_percent_of_the_mean_size": 0.8, "mean_absolute_difference_in_changes_between_members_as_percent_of_their_mean_size": 1.2}, "LDA against r²SCAN+rVV10": {"on_each_member's_sign": {"agree": 3, "disagree": 0}, "on_each_pair's_order": {"agree": 3, "disagree": 0}, "mean_difference": -0.733, "mean_absolute_difference_as_percent_of_the_mean_size": 1.0, "mean_absolute_difference_in_changes_between_members_as_percent_of_their_mean_size": 3.5}}}]}